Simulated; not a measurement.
{"formula": "MgO", "space_group": "Fm-3m", "property": "point defect", "of": {"defect": "interstitial Pt"}, "method": {"name": "DD-RSH-CAM supercell at one k-point, with the atoms relaxed from where r²SCAN left them after a search in PBEsol, and corrected for its size, with r²SCAN's changes of energy in a larger supercell of 160 atoms", "program": "VASP 6.6.1, with our DFT code for the band gap and the permittivities, and pydefect 0.10.1 for the correction", "known_error": "Only four levels of V to Ni in semiconductors were checked, which were 0.5 eV from measured ones on average and up to 1.2; those tests had no larger supercell, no relaxation in the hybrid and no 4d or 5d guest. This method failed a later check on impurities of many sorts, though it would have passed without the cases in Ge. It missed 6 of 24 measured levels, and we allowed at most a fifth. With each missed one put at a band edge, it was off by 19% of the gap on average, and a guess of mid-gap by 28%. That leaves out 82 more, which it hadn't settled or hadn't been run for. Of the 17 in hosts other than Ge it missed 3, and was off by 14%, against that guess's 25%."}, "notes": ["Charges from +5 to 0 were calculated, in a supercell of 78 atoms whose images lie 9.9 Å apart. There, at one mean-value k-point, away from Γ, VASP relaxed ten defect structures with PBEsol, and then, with r²SCAN, the best at each charge that the defect held. A relaxation stops, often at its first step in the second functional, once it is predicted to gain under 4 meV more in the first or 8 meV in the second, and that gain is counted. One that runs out of steps may have up to 50 meV left. The size correction (after Kumagai and Oba) uses a static permittivity of 9.8.", "Each charge's spin was chosen at a k-point that splits degenerate levels, and in PBEsol unless another came close there, so a higher one may be the true one. Only its likeliest places were calculated, so a lower one may have been missed. Only the nearest neighbours are listed, so longer bonds may be left out.", "Spin–orbit coupling is left out, though it is strong in the 5d shell of Pt, so any level or spin that involves that shell is less sure.", "The remaining notes are on the crystal's structure and ground state.", "The gap in r²SCAN is typically 20 to 30% too narrow, by our tests."], "caution": "Some of these results are doubtful; see the notes after them.", "values": {"host_band_gap_eV": 8.57, "stable_charges": [4, 2, 1, 0], "further_charges_may_be_stable": true, "transition_levels": [{"charges": "+4/+2", "above_valence_band_eV": 1.85, "below_conduction_band_eV": 6.72}, {"charges": "+2/+1", "above_valence_band_eV": 3.9, "below_conduction_band_eV": 4.67}, {"charges": "+1/0", "above_valence_band_eV": 4.09, "below_conduction_band_eV": 4.47}], "capture_of_a_carrier": {"charge_before": 1, "captures": "electron", "zero_phonon_line_eV": 4.47, "relaxation_energy_eV": 1.64, "mean_phonon_energy_meV": 66, "huang_rhys_factor": 24.7, "classical_barrier_to_nonradiative_capture_eV": 1.23, "emission_peak_if_radiative_eV": 2.84, "emission_width_at_300_K_eV": 0.84}}, "structure": {"cell": {"a": 4.204}, "sites": [["Mg", "4a", 0, 0, 0], ["O", "4b", 0.5, 0.5, 0.5]], "relaxed_in": "r²SCAN", "starting_structure": "a measured one from the Crystallography Open Database"}, "ground_state": {"method": "r²SCAN", "program": "our DFT code", "energy_above_hull_meV_per_atom": 0, "magnetic_order": "none"}, "notes_on_the_results": {"notes": ["VASP then relaxed the perfect cell and six of the defect's structures in DD-RSH-CAM, on the same lattice. The perfect cell's atoms hardly moved. The valence-band top is the perfect cell's highest level, moved by r²SCAN's step from its k-point to the true top, and the gap of 8.6 eV is DD-RSH-CAM's by our DFT code. DD-RSH-CAM's share of exact exchange falls from 100% at short range to 33% at long range, which is the inverse of the crystal's electronic permittivity, and is half way between at 0.3 Å.", "With r²SCAN, VASP also relaxed the states that are stable or nearly so in a larger supercell, of 160 atoms whose images lie 12.6 Å apart, and corrected them likewise. That changed their energies by −0.90 eV at +4, −0.35 eV at +3, −0.26 eV at +2, −0.19 eV at +1 and −0.15 eV at 0. DD-RSH-CAM wasn't run in that cell, and its energies at those charges are given the same changes. A still larger cell might move a level by up to as much again, either way.", "As the Fermi level rises through the gap, the defect's charge goes from +4 to +2, then +1, then 0. (+4/+2) lies 1.85 eV above the valence-band top and 6.72 eV below the conduction-band bottom. It takes more than one electron at once (negative U), and there the charge +3 lies 0.61 eV higher. (+2/+1) lies 3.90 eV above the valence-band top and 4.67 eV below the conduction-band bottom. (+1/0) lies 4.09 eV above the valence-band top and 4.47 eV below the conduction-band bottom. No negative state was found to be stable in the gap.", "Counting from the valence-band top, the study from r²SCAN's energies, in HSE06's gap of 6.5 eV, has (+4/+2) at 0.65 eV; (+2/+1) at 2.45 eV; (+1/0) at 2.79 eV. That puts (+4/+2) 5.90 eV, (+2/+1) 4.09 eV and (+1/0) 3.76 eV below HSE06's conduction-band bottom.", "At a charge of +4, it has 6 O at 1.92 to 2.06 Å and 2 Mg at 2.33 Å, and 2 Mg atoms have moved 0.8 Å away from it. At a charge of +2, it has 4 O at 1.93 to 2.08 Å and 2 Mg at 2.24 Å, and 2 Mg atoms have moved 0.8 Å away from it. At a charge of +1, with one unpaired electron and 65% of the atoms' spin on one Pt, it has 3 O at 1.96 to 2.29 Å and 2 Mg at 2.20 to 2.26 Å, and one Mg atom has moved 0.9 Å away from it. At a charge of 0, it has 2 O at 1.95 Å and 2 Mg at 2.20 Å, and 2 Mg atoms have moved 0.7 Å away from it.", "The defect's own relaxation in DD-RSH-CAM gained 0.37 eV at +5, 0.15 eV at +4, 0.13 eV at +3, 0.08 eV at +2, 0.04 eV at +1 and 0.02 eV at 0.", "At a charge of +1 the defect can capture an electron from the conduction-band bottom, which frees 4.47 eV. The atoms then move, by 3.2 amu^½ Å in mass-weighted distance, and give 1.64 eV to phonons, so the emission peaks at 2.84 eV. Of that relaxation, 0.51 eV is the correction for the cell's size, mostly for the ions' polarisation beyond it. The motion and its forces are only those within the cell. By the forces that set off that motion, the phonons' mean energy is 66 meV, and so the Huang–Rhys factor is 25. That makes the band 0.78 eV wide at half its height in the cold, and 0.84 eV at 300 K. The two states' parabolas cross 1.2 eV up, which is the classical barrier to capture without light. Any error in DD-RSH-CAM's gap passes into these energies. Stiff modes rule the phonons' mean energy, so the Huang–Rhys factor is a lower bound. This isn't the light of a transition within Pt's own d or f shells, which wasn't calculated. This hybrid's light wasn't checked against measurement.", "Where Pt has a partly filled d or f shell, its levels are less sure, since its starting structures and spins come from semilocal functionals, and a hybrid too can misplace such a shell. No run was made at a negative charge, since the search stops where PBEsol shows no level of the defect's own for more electrons, so such a state isn't ruled out.", "The charge +1 is stable by only 0.09 eV, which is within this method's error, so it may not be stable at all. In our tests on nine oxides of Zn, Cd or main-group metals, DD-RSH-CAM's gap was always wider than the measured one, by 0.7 eV on average. So this gap may be too wide, and levels may lie nearer one edge or both than is given.", "The functionals r²SCAN, HSE06 and DD-RSH-CAM agree that this defect can turn positive (a donor level), and that it is stable at a charge of +4, +2, +1 and 0. A level counts here however deep it is, and needn't dope the crystal. Further charges may be stable in each. Of the levels that can be compared, (+4/+2) differs most: r²SCAN, HSE06 and DD-RSH-CAM put it 10%, 9% and 22% of the way up their gaps, and differ by 13% of the gap. These results aren't independent: each hybrid starts from r²SCAN's structures and spins and tries no other charge, and r²SCAN takes HSE06's band edges.", "Across a series of dopants between the atoms in this crystal, r²SCAN, HSE06 and DD-RSH-CAM mostly agree on the trend of the levels that all three give as values. Among 10 dopants, 93 pairs of those levels have the same charges and lie at least 5% of the gap apart in some functional, and all three put 79 of these pairs in the same order. That leaves out any level that one of them doesn't settle, on which they may agree less. On whether a dopant can turn positive, negative, both or neither anywhere in the gap, they agree for 8 of the 9 whose stable charges all three give.", "The remaining notes are on the crystal's structure and ground state.", "Learned potentials relaxed some other structures of this formula and put them higher, and DFT didn't calculate them, so one may still be lower."]}, "run_times": {"this_property": ["Our DFT code, r²SCAN DFPT permittivity and Born charges with their ground state (2 atoms, 8×8×8 k-mesh, further k-points of its own for the field's response): 7 s on 4 vCPUs (Intel Xeon).", "Our DFT code, RPA@r²SCAN dielectric matrix at one q-point with its ground state (2 atoms, 3×3×3 k-mesh, 167 empty bands, 150 eV screening cutoff): 1 s on 4 vCPUs (Intel Xeon).", "Our DFT code, DD-RSH-CAM single point (2 atoms, 7×7×7 k-mesh): 2 s on 16 vCPUs (Intel Xeon).", "Our DFT code, r²SCAN single point (2 atoms, 8×8×8 k-mesh): 4 s on 4 vCPUs (Intel Xeon).", "Our DFT code, HSE06 single point (2 atoms, 7×7×7 k-mesh): 2 s on 16 vCPUs (Intel Xeon).", "Our DFT code, r²SCAN single point with band energies (2 atoms, 10×10×10 k-mesh, bands at 4 k-points): 6 s on 4 vCPUs (Intel Xeon).", "Our DFT code, r²SCAN DFPT Γ-point phonons, permittivity and Born charges with their ground state (2 atoms, 8×8×8 k-mesh, further k-points of its own for the field's response): 7 s on 4 vCPUs (Intel Xeon).", "pydefect, finite-size charge corrections, 24 runs: 1 to 3 s each on 4 vCPUs, summing to 59 s.", "Its runs, timed or not, include those on the perfect crystal, and the semilocal search for the defect's structures."]}}